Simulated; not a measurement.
{"material": "amorphous La₀.₈Sr₀.₂O₁.₄ on GaN", "family": "amorphous insulators on GaN and silicon carbide", "design": {"channel": "GaN", "host": "La", "guest": "Sr", "share": 0.2, "nitrogen": 0}, "what": "one periodic stack of amorphous La₀.₈Sr₀.₂O₁.₄ and GaN(0001), with two interfaces", "formula": "Ga120La32Sr8H18N120O65", "method": "Quenched from the melt with the learned potential PET-MAD, and partly relaxed in r²SCAN with the channel's inner planes held. The barriers use this stack's line-up, HSE06 edges for the channel, and dielectric-dependent PBE0 edges for the vibrating glass. The channel is two mirrored halves, whose backs are capped with hydrogen and face each other across a gap.", "check_against_measurements": {"summary": "Barriers for holes were compared with 18 photoemission values from three groups, mostly of simple oxides on GaN. A change of insulator within one group's values was 0.63 eV off, against 1.03 eV for predicting no change, but among the metal oxides alone it was hardly better than predicting no change. Barriers for electrons failed the same check (1.6 eV off, no better than no change), and oxynitrides, the interface's own dipole and the other properties are unchecked.", "properties": {"barrier for holes": {"bar": "missed, with an error in a change of 0.63 eV, where 0.5 was allowed and predicting no change gives 1.03", "least_change_taken_as_resolved": "0.65 eV"}}, "failed": {"barrier for electrons": "an error in a change of 1.63 eV, against a bar of 0.50 and 1.60 for predicting no change"}}, "known_limit": "Against 12 measured cases on GaN and SiC, ten of this method's conduction edges were within about 0.8 eV, as often high as low. MgO's was about 3 eV too low, and that of an oxide of Al and Ti 1.5 eV too high. So a change in the barrier for electrons between insulators was no better than predicting none.", "caveats": ["By our own rule, a cell is partly crystallised if its cations' strongest Bragg peak is over half a perfect crystal's. Glassy ones have 0.15 to 0.4 of it, and some lie between.", "The hybrid's gaps of these glasses can miss those of real films by about 2 eV either way. Silica's is 9.9 eV against a measured 8.9 (Afanas'ev and Stesmans, 2000), and MgO's barriers on GaN are 2.3 eV for holes and 0.1 for electrons, against a measured 1.2 and 2.8 (Supardan and colleagues, 2019)."], "against_photoemission": "This very pair wasn't compared. In the check's La₂O₃ on GaN, the barrier for holes is 0.97 eV below one group's measured value. This design may miss by another amount.", "quench_ps": 13.8, "partly_crystallised": false, "strongest_bragg_peak_of_the_cations": 0.454, "barriers_ev": {"electrons": 2.05, "holes": -0.273}, "r2scan_gap_at_one_k_point_ev": 1.527, "largest_force_left_ev_angstrom": 0.04, "structure_from_learned_potential": {"lattice_angstrom": [[9.567, 5.524, 0.0], [-9.567, 5.524, 0.0], [0.0, 0.0, 49.591]], "sites_fractional": [["Ga", 0.0012, 0.4992, 0.5676], ["Ga", 0.1766, 0.8352, 0.566], ["Ga", 0.006, 0.9971, 0.5675], ["Ga", 0.1678, 0.331, 0.5707], ["Ga", 0.335, 0.668, 0.5593], ["Ga", 0.3361, 0.1652, 0.5675], ["Ga", 0.5027, 0.5001, 0.558], ["Ga", 0.6611, 0.8265, 0.566], ["Ga", 0.5034, 0.0044, 0.5563], ["Ga", 0.6696, 0.3354, 0.5682], ["Ga", 0.8349, 0.6662, 0.5668], ["Ga", 0.8375, 0.1607, 0.5658], ["N", 0.1669, 0.6637, 0.5524], ["N", 0.3354, 0.0021, 0.5512], ["N", 0.1707, 0.1687, 0.5543], ["N", 0.3338, 0.4995, 0.5534], ["N", 0.5, 0.8347, 0.551], ["N", 0.5021, 0.332, 0.5531], ["N", 0.6697, 0.6661, 0.5517], ["N", 0.8334, 0.9911, 0.5533], ["N", 0.6725, 0.1705, 0.5528], ["N", 0.835, 0.4994, 0.5536], ["N", 0.0058, 0.8303, 0.5537], ["N", 0.0045, 0.333, 0.5544], ["Ga", 0.164, 0.666, 0.5127], ["Ga", 0.3306, 0.0001, 0.512], ["Ga", 0.1665, 0.167, 0.5146], ["Ga", 0.3307, 0.4974, 0.5122], ["Ga", 0.5014, 0.8329, 0.5111], ["Ga", 0.5003, 0.3303, 0.5129], ["Ga", 0.6697, 0.6685, 0.5123], ["Ga", 0.8345, 0.9992, 0.5139], ["Ga", 0.6709, 0.1706, 0.5126], ["Ga", 0.8339, 0.5004, 0.5142], ["Ga", 0.0003, 0.8333, 0.514], ["Ga", 0.0015, 0.334, 0.5145], ["N", 0.0, 0.5, 0.5005], ["N", 0.1667, 0.8333, 0.5005], ["N", 0.0, 0.0, 0.5005], ["N", 0.1667, 0.3333, 0.5005], ["N", 0.3333, 0.6667, 0.5005], ["N", 0.3333, 0.1667, 0.5005], ["N", 0.5, 0.5, 0.5005], ["N", 0.6667, 0.8333, 0.5005], ["N", 0.5, 0.0, 0.5005], ["N", 0.6667, 0.3333, 0.5005], ["N", 0.8333, 0.6667, 0.5005], ["N", 0.8333, 0.1667, 0.5005], ["Ga", 0.0, 0.5, 0.461], ["Ga", 0.1667, 0.8333, 0.461], ["Ga", 0.0, 0.0, 0.461], ["Ga", 0.1667, 0.3333, 0.461], ["Ga", 0.3333, 0.6667, 0.461], ["Ga", 0.3333, 0.1667, 0.461], ["Ga", 0.5, 0.5, 0.461], ["Ga", 0.6667, 0.8333, 0.461], ["Ga", 0.5, 0.0, 0.461], ["Ga", 0.6667, 0.3333, 0.461], ["Ga", 0.8333, 0.6667, 0.461], ["Ga", 0.8333, 0.1667, 0.461], ["N", 0.1667, 0.6667, 0.4481], ["N", 0.3333, 1.0, 0.4481], ["N", 0.1667, 0.1667, 0.4481], ["N", 0.3333, 0.5, 0.4481], ["N", 0.5, 0.8333, 0.4481], ["N", 0.5, 0.3333, 0.4481], ["N", 0.6667, 0.6667, 0.4481], ["N", 0.8333, 1.0, 0.4481], ["N", 0.6667, 0.1667, 0.4481], ["N", 0.8333, 0.5, 0.4481], ["N", 0.0, 0.8333, 0.4481], ["N", 1.0, 0.3333, 0.4481], ["Ga", 0.1667, 0.6667, 0.4087], ["Ga", 0.3333, 1.0, 0.4087], ["Ga", 0.1667, 0.1667, 0.4087], ["Ga", 0.3333, 0.5, 0.4087], ["Ga", 0.5, 0.8333, 0.4087], ["Ga", 0.5, 0.3333, 0.4087], ["Ga", 0.6667, 0.6667, 0.4087], ["Ga", 0.8333, 1.0, 0.4087], ["Ga", 0.6667, 0.1667, 0.4087], ["Ga", 0.8333, 0.5, 0.4087], ["Ga", 0.0, 0.8333, 0.4087], ["Ga", 1.0, 0.3333, 0.4087], ["N", 0.0, 0.5, 0.3958], ["N", 0.1667, 0.8333, 0.3958], ["N", 0.0, 0.0, 0.3958], ["N", 0.1667, 0.3333, 0.3958], ["N", 0.3333, 0.6667, 0.3958], ["N", 0.3333, 0.1667, 0.3958], ["N", 0.5, 0.5, 0.3958], ["N", 0.6667, 0.8333, 0.3958], ["N", 0.5, 0.0, 0.3958], ["N", 0.6667, 0.3333, 0.3958], ["N", 0.8333, 0.6667, 0.3958], ["N", 0.8333, 0.1667, 0.3958], ["Ga", 0.0, 0.5, 0.3563], ["Ga", 0.1667, 0.8333, 0.3563], ["Ga", 0.0, 0.0, 0.3563], ["Ga", 0.1667, 0.3333, 0.3563], ["Ga", 0.3333, 0.6667, 0.3563], ["Ga", 0.3333, 0.1667, 0.3563], ["Ga", 0.5, 0.5, 0.3563], ["Ga", 0.6667, 0.8333, 0.3563], ["Ga", 0.5, 0.0, 0.3563], ["Ga", 0.6667, 0.3333, 0.3563], ["Ga", 0.8333, 0.6667, 0.3563], ["Ga", 0.8333, 0.1667, 0.3563], ["N", 0.1667, 0.6667, 0.3434], ["N", 0.3333, 1.0, 0.3434], ["N", 0.1667, 0.1667, 0.3434], ["N", 0.3333, 0.5, 0.3434], ["N", 0.5, 0.8333, 0.3434], ["N", 0.5, 0.3333, 0.3434], ["N", 0.6667, 0.6667, 0.3434], ["N", 0.8333, 1.0, 0.3434], ["N", 0.6667, 0.1667, 0.3434], ["N", 0.8333, 0.5, 0.3434], ["N", 0.0, 0.8333, 0.3434], ["N", 1.0, 0.3333, 0.3434], ["H", 0.3333, 1.0, 0.3228], ["H", 0.1667, 0.1667, 0.3228], ["H", 0.3333, 0.5, 0.3228], ["H", 0.5, 0.8333, 0.3228], ["H", 0.6667, 0.6667, 0.3228], ["H", 0.6667, 0.1667, 0.3228], ["H", 0.8333, 0.5, 0.3228], ["H", 0.0, 0.8333, 0.3228], ["H", 1.0, 0.3333, 0.3228], ["Ga", 0.9849, 0.4915, 0.9964], ["Ga", 0.1663, 0.8334, 0.9974], ["Ga", 0.0029, 0.0031, 0.009], ["Ga", 0.1538, 0.3244, 0.9992], ["Ga", 0.3235, 0.6558, 0.9984], ["Ga", 0.3366, 0.1654, 0.9997], ["Ga", 0.4987, 0.5014, 0.9964], ["Ga", 0.6702, 0.8349, 0.9963], ["Ga", 0.5022, 0.9943, 0.9983], ["Ga", 0.6651, 0.3336, 0.0081], ["Ga", 0.8285, 0.6676, 0.0015], ["Ga", 0.8359, 0.169, 0.0098], ["N", 0.1558, 0.6609, 0.0107], ["N", 0.3355, 0.997, 0.0119], ["N", 0.1711, 0.1678, 0.0141], ["N", 0.3269, 0.4895, 0.0117], ["N", 0.4983, 0.8264, 0.0113], ["N", 0.4992, 0.3358, 0.013], ["N", 0.6611, 0.6673, 0.0124], ["N", 0.8323, 0.9994, 0.0139], ["N", 0.6656, 0.1654, 0.014], ["N", 0.8307, 0.5013, 0.0141], ["N", 0.001, 0.8344, 0.0135], ["N", 0.9988, 0.3384, 0.0143], ["Ga", 0.1658, 0.6661, 0.0509], ["Ga", 0.3332, 0.9988, 0.0516], ["Ga", 0.17, 0.1697, 0.0536], ["Ga", 0.3336, 0.4995, 0.0513], ["Ga", 0.4994, 0.8313, 0.0511], ["Ga", 0.4977, 0.3348, 0.053], ["Ga", 0.6645, 0.6662, 0.0517], ["Ga", 0.8307, 0.9966, 0.0545], ["Ga", 0.6636, 0.1647, 0.0545], ["Ga", 0.8359, 0.502, 0.0534], ["Ga", 0.0011, 0.8311, 0.0534], ["Ga", 0.0037, 0.3379, 0.0536], ["N", 0.0, 0.5, 0.0653], ["N", 0.1667, 0.8333, 0.0653], ["N", 0.0, 0.0, 0.0653], ["N", 0.1667, 0.3333, 0.0653], ["N", 0.3333, 0.6667, 0.0653], ["N", 0.3333, 0.1667, 0.0653], ["N", 0.5, 0.5, 0.0653], ["N", 0.6667, 0.8333, 0.0653], ["N", 0.5, 0.0, 0.0653], ["N", 0.6667, 0.3333, 0.0653], ["N", 0.8333, 0.6667, 0.0653], ["N", 0.8333, 0.1667, 0.0653], ["Ga", 0.0, 0.5, 0.1047], ["Ga", 0.1667, 0.8333, 0.1047], ["Ga", 0.0, 0.0, 0.1047], ["Ga", 0.1667, 0.3333, 0.1047], ["Ga", 0.3333, 0.6667, 0.1047], ["Ga", 0.3333, 0.1667, 0.1047], ["Ga", 0.5, 0.5, 0.1047], ["Ga", 0.6667, 0.8333, 0.1047], ["Ga", 0.5, 0.0, 0.1047], ["Ga", 0.6667, 0.3333, 0.1047], ["Ga", 0.8333, 0.6667, 0.1047], ["Ga", 0.8333, 0.1667, 0.1047], ["N", 0.1667, 0.6667, 0.1177], ["N", 0.3333, 1.0, 0.1177], ["N", 0.1667, 0.1667, 0.1177], ["N", 0.3333, 0.5, 0.1177], ["N", 0.5, 0.8333, 0.1177], ["N", 0.5, 0.3333, 0.1177], ["N", 0.6667, 0.6667, 0.1177], ["N", 0.8333, 1.0, 0.1177], ["N", 0.6667, 0.1667, 0.1177], ["N", 0.8333, 0.5, 0.1177], ["N", 0.0, 0.8333, 0.1177], ["N", 1.0, 0.3333, 0.1177], ["Ga", 0.1667, 0.6667, 0.1571], ["Ga", 0.3333, 1.0, 0.1571], ["Ga", 0.1667, 0.1667, 0.1571], ["Ga", 0.3333, 0.5, 0.1571], ["Ga", 0.5, 0.8333, 0.1571], ["Ga", 0.5, 0.3333, 0.1571], ["Ga", 0.6667, 0.6667, 0.1571], ["Ga", 0.8333, 1.0, 0.1571], ["Ga", 0.6667, 0.1667, 0.1571], ["Ga", 0.8333, 0.5, 0.1571], ["Ga", 0.0, 0.8333, 0.1571], ["Ga", 1.0, 0.3333, 0.1571], ["N", 0.0, 0.5, 0.17], ["N", 0.1667, 0.8333, 0.17], ["N", 0.0, 0.0, 0.17], ["N", 0.1667, 0.3333, 0.17], ["N", 0.3333, 0.6667, 0.17], ["N", 0.3333, 0.1667, 0.17], ["N", 0.5, 0.5, 0.17], ["N", 0.6667, 0.8333, 0.17], ["N", 0.5, 0.0, 0.17], ["N", 0.6667, 0.3333, 0.17], ["N", 0.8333, 0.6667, 0.17], ["N", 0.8333, 0.1667, 0.17], ["Ga", 0.0, 0.5, 0.2095], ["Ga", 0.1667, 0.8333, 0.2095], ["Ga", 0.0, 0.0, 0.2095], ["Ga", 0.1667, 0.3333, 0.2095], ["Ga", 0.3333, 0.6667, 0.2095], ["Ga", 0.3333, 0.1667, 0.2095], ["Ga", 0.5, 0.5, 0.2095], ["Ga", 0.6667, 0.8333, 0.2095], ["Ga", 0.5, 0.0, 0.2095], ["Ga", 0.6667, 0.3333, 0.2095], ["Ga", 0.8333, 0.6667, 0.2095], ["Ga", 0.8333, 0.1667, 0.2095], ["N", 0.1667, 0.6667, 0.2224], ["N", 0.3333, 1.0, 0.2224], ["N", 0.1667, 0.1667, 0.2224], ["N", 0.3333, 0.5, 0.2224], ["N", 0.5, 0.8333, 0.2224], ["N", 0.5, 0.3333, 0.2224], ["N", 0.6667, 0.6667, 0.2224], ["N", 0.8333, 1.0, 0.2224], ["N", 0.6667, 0.1667, 0.2224], ["N", 0.8333, 0.5, 0.2224], ["N", 0.0, 0.8333, 0.2224], ["N", 1.0, 0.3333, 0.2224], ["H", 0.3333, 1.0, 0.243], ["H", 0.1667, 0.1667, 0.243], ["H", 0.3333, 0.5, 0.243], ["H", 0.5, 0.8333, 0.243], ["H", 0.6667, 0.6667, 0.243], ["H", 0.6667, 0.1667, 0.243], ["H", 0.8333, 0.5, 0.243], ["H", 0.0, 0.8333, 0.243], ["H", 1.0, 0.3333, 0.243], ["O", 0.3872, 0.3927, 0.653], ["La", 0.6405, 0.1971, 0.8767], ["La", 0.9639, 0.6923, 0.7558], ["O", 0.5523, 0.0213, 0.9632], ["La", 0.261, 0.9319, 0.6993], ["O", 0.3584, 0.1449, 0.603], ["O", 0.363, 0.7631, 0.6495], ["O", 0.362, 0.8139, 0.9178], ["O", 0.1268, 0.7869, 0.7899], ["La", 0.9716, 0.8723, 0.9416], ["O", 0.4525, 0.9105, 0.7135], ["O", 0.8438, 0.6799, 0.9658], ["O", 0.8168, 0.6696, 0.6036], ["O", 0.0556, 0.3678, 0.8311], ["La", 0.2018, 0.0776, 0.8718], ["La", 0.3947, 0.0401, 0.9346], ["O", 0.3162, 0.0346, 0.6566], ["La", 0.6356, 0.5161, 0.6339], ["O", 0.854, 0.1764, 0.8917], ["O", 0.6228, 0.7328, 0.8938], ["O", 0.825, 0.1384, 0.6019], ["La", 0.9709, 0.3635, 0.7561], ["O", 0.8512, 0.8097, 0.7759], ["La", 0.6896, 0.4134, 0.8179], ["Sr", 0.3849, 0.3713, 0.7037], ["O", 0.9632, 0.9236, 0.8625], ["O", 0.9163, 0.4357, 0.9618], ["O", 0.1558, 0.8387, 0.8484], ["O", 0.7734, 0.9369, 0.709], ["La", 0.3365, 0.6117, 0.7452], ["O", 0.0689, 0.9017, 0.7273], ["La", 0.0872, 0.3682, 0.8768], ["O", 0.2018, 0.3512, 0.6068], ["O", 0.353, 0.1864, 0.9636], ["O", 0.3825, 0.5911, 0.6971], ["Sr", 0.1254, 0.634, 0.9345], ["La", 0.5459, 0.8232, 0.6827], ["O", 0.5411, 0.7622, 0.7712], ["O", 0.7189, 0.4382, 0.8647], ["O", 0.9353, 0.6979, 0.9151], ["O", 0.5035, 0.5026, 0.959], ["La", 0.7645, 0.9528, 0.7556], ["La", 0.2719, 0.316, 0.9392], ["O", 0.5046, 0.4727, 0.8188], ["La", 0.9263, 0.6673, 0.8697], ["O", 0.3537, 0.6777, 0.8348], ["La", 0.2093, 0.1568, 0.6333], ["La", 0.3332, 0.8122, 0.8724], ["O", 0.0545, 0.7511, 0.6733], ["O", 0.089, 0.5796, 0.7318], ["O", 0.8373, 0.2867, 0.7152], ["Sr", 0.5255, 0.943, 0.8115], ["La", 0.8393, 0.3138, 0.6288], ["O", 0.0071, 0.5154, 0.6046], ["La", 0.6511, 0.7034, 0.8044], ["La", 0.2602, 0.3605, 0.8075], ["O", 0.1642, 0.0858, 0.9166], ["La", 0.9434, 0.5146, 0.6927], ["O", 0.6316, 0.2398, 0.9233], ["La", 0.7946, 0.9301, 0.6262], ["La", 0.1772, 0.1398, 0.7493], ["O", 0.7168, 0.8678, 0.9604], ["La", 0.7608, 0.9386, 0.8713], ["Sr", 0.8499, 0.1804, 0.8112], ["O", 0.3926, 0.0596, 0.8855], ["O", 0.3279, 0.3984, 0.7543], ["Sr", 0.7239, 0.483, 0.9383], ["O", 0.1869, 0.5113, 0.7821], ["O", 0.6828, 0.0933, 0.7714], ["O", 0.2466, 0.2998, 0.8572], ["O", 0.7405, 0.9267, 0.8221], ["O", 0.813, 0.4977, 0.6516], ["La", 0.2664, 0.5169, 0.648], ["O", 0.0812, 0.2529, 0.9655], ["O", 0.0852, 0.5781, 0.8782], ["Sr", 0.7954, 0.1832, 0.9428], ["O", 0.1307, 0.2303, 0.7099], ["O", 0.0168, 0.9903, 0.6042], ["O", 0.1901, 0.1303, 0.7992], ["O", 0.9808, 0.0193, 0.6606], ["Sr", 0.4591, 0.5273, 0.8675], ["La", 0.883, 0.8093, 0.6916], ["O", 0.2247, 0.8342, 0.6013], ["O", 0.3013, 0.6215, 0.9626], ["O", 0.8244, 0.6052, 0.716], ["O", 0.6994, 0.7255, 0.6581], ["O", 0.8329, 0.6635, 0.8248], ["O", 0.6679, 0.3356, 0.6048], ["O", 0.6001, 0.7833, 0.6003], ["O", 0.3701, 0.1486, 0.7229], ["O", 0.5684, 0.9616, 0.8623], ["O", 0.1597, 0.8519, 0.9604], ["La", 0.1279, 0.6066, 0.8168], ["O", 0.6527, 0.1984, 0.8276], ["La", 0.5002, 0.7177, 0.9352], ["La", 0.0322, 0.9004, 0.8142], ["La", 0.4323, 0.9773, 0.6283], ["O", 0.6681, 0.0309, 0.6522], ["O", 0.9755, 0.1605, 0.7676], ["Sr", 0.5894, 0.1444, 0.7321], ["La", 0.9362, 0.1672, 0.6885], ["La", 0.0231, 0.7171, 0.6271], ["O", 0.8858, 0.4614, 0.7865], ["O", 0.2981, 0.48, 0.9061], ["O", 0.0316, 0.3883, 0.662]]}, "structure_after_r2scan": {"lattice_angstrom": [[9.567, 5.524, 0.0], [-9.567, 5.524, 0.0], [0.0, 0.0, 49.591]], "sites_fractional": [["Ga", 0.9976, 0.4976, 0.5682], ["Ga", 0.1737, 0.8352, 0.5663], ["Ga", 0.0033, 0.9987, 0.568], ["Ga", 0.1658, 0.3321, 0.5704], ["Ga", 0.3325, 0.6681, 0.5608], ["Ga", 0.332, 0.1656, 0.5677], ["Ga", 0.5005, 0.5009, 0.5591], ["Ga", 0.6606, 0.8237, 0.5665], ["Ga", 0.502, 0.0045, 0.5574], ["Ga", 0.666, 0.3366, 0.5681], ["Ga", 0.8346, 0.667, 0.5668], ["Ga", 0.8355, 0.1635, 0.5659], ["N", 0.1647, 0.6632, 0.5526], ["N", 0.3342, 0.0023, 0.5514], ["N", 0.1676, 0.1688, 0.5538], ["N", 0.3325, 0.501, 0.553], ["N", 0.4991, 0.8345, 0.5517], ["N", 0.4981, 0.3322, 0.5529], ["N", 0.6685, 0.6649, 0.5514], ["N", 0.8304, 0.9922, 0.5535], ["N", 0.6697, 0.1712, 0.5525], ["N", 0.8329, 0.4995, 0.5533], ["N", 0.0047, 0.8327, 0.5535], ["N", 0.0027, 0.3336, 0.554], ["Ga", 0.1639, 0.6657, 0.5133], ["Ga", 0.3308, 0.0003, 0.5125], ["Ga", 0.1661, 0.167, 0.5148], ["Ga", 0.3308, 0.4979, 0.5127], ["Ga", 0.5011, 0.8328, 0.5119], ["Ga", 0.4998, 0.3309, 0.5134], ["Ga", 0.6693, 0.6679, 0.5126], ["Ga", 0.8342, 0.9992, 0.5144], ["Ga", 0.6702, 0.1704, 0.5129], ["Ga", 0.8336, 0.5004, 0.5144], ["Ga", 0.0003, 0.8338, 0.5144], ["Ga", 0.0014, 0.3343, 0.5147], ["N", 0.0, 0.5, 0.5005], ["N", 0.1667, 0.8333, 0.5005], ["N", 0.0, 0.0, 0.5005], ["N", 0.1667, 0.3333, 0.5005], ["N", 0.3333, 0.6667, 0.5005], ["N", 0.3333, 0.1667, 0.5005], ["N", 0.5, 0.5, 0.5005], ["N", 0.6667, 0.8333, 0.5005], ["N", 0.5, 0.0, 0.5005], ["N", 0.6667, 0.3333, 0.5005], ["N", 0.8333, 0.6667, 0.5005], ["N", 0.8333, 0.1667, 0.5005], ["Ga", 0.0, 0.5, 0.461], ["Ga", 0.1667, 0.8333, 0.461], ["Ga", 0.0, 0.0, 0.461], ["Ga", 0.1667, 0.3333, 0.461], ["Ga", 0.3333, 0.6667, 0.461], ["Ga", 0.3333, 0.1667, 0.461], ["Ga", 0.5, 0.5, 0.461], ["Ga", 0.6667, 0.8333, 0.461], ["Ga", 0.5, 0.0, 0.461], ["Ga", 0.6667, 0.3333, 0.461], ["Ga", 0.8333, 0.6667, 0.461], ["Ga", 0.8333, 0.1667, 0.461], ["N", 0.1667, 0.6667, 0.4481], ["N", 0.3333, 1.0, 0.4481], ["N", 0.1667, 0.1667, 0.4481], ["N", 0.3333, 0.5, 0.4481], ["N", 0.5, 0.8333, 0.4481], ["N", 0.5, 0.3333, 0.4481], ["N", 0.6667, 0.6667, 0.4481], ["N", 0.8333, 1.0, 0.4481], ["N", 0.6667, 0.1667, 0.4481], ["N", 0.8333, 0.5, 0.4481], ["N", 0.0, 0.8333, 0.4481], ["N", 1.0, 0.3333, 0.4481], ["Ga", 0.1667, 0.6667, 0.4087], ["Ga", 0.3333, 1.0, 0.4087], ["Ga", 0.1667, 0.1667, 0.4087], ["Ga", 0.3333, 0.5, 0.4087], ["Ga", 0.5, 0.8333, 0.4087], ["Ga", 0.5, 0.3333, 0.4087], ["Ga", 0.6667, 0.6667, 0.4087], ["Ga", 0.8333, 1.0, 0.4087], ["Ga", 0.6667, 0.1667, 0.4087], ["Ga", 0.8333, 0.5, 0.4087], ["Ga", 0.0, 0.8333, 0.4087], ["Ga", 1.0, 0.3333, 0.4087], ["N", 0.0, 0.5, 0.3958], ["N", 0.1667, 0.8333, 0.3958], ["N", 0.0, 0.0, 0.3958], ["N", 0.1667, 0.3333, 0.3958], ["N", 0.3333, 0.6667, 0.3958], ["N", 0.3333, 0.1667, 0.3958], ["N", 0.5, 0.5, 0.3958], ["N", 0.6667, 0.8333, 0.3958], ["N", 0.5, 0.0, 0.3958], ["N", 0.6667, 0.3333, 0.3958], ["N", 0.8333, 0.6667, 0.3958], ["N", 0.8333, 0.1667, 0.3958], ["Ga", 0.0, 0.5, 0.3563], ["Ga", 0.1667, 0.8333, 0.3563], ["Ga", 0.0, 0.0, 0.3563], ["Ga", 0.1667, 0.3333, 0.3563], ["Ga", 0.3333, 0.6667, 0.3563], ["Ga", 0.3333, 0.1667, 0.3563], ["Ga", 0.5, 0.5, 0.3563], ["Ga", 0.6667, 0.8333, 0.3563], ["Ga", 0.5, 0.0, 0.3563], ["Ga", 0.6667, 0.3333, 0.3563], ["Ga", 0.8333, 0.6667, 0.3563], ["Ga", 0.8333, 0.1667, 0.3563], ["N", 0.1667, 0.6667, 0.3434], ["N", 0.3333, 1.0, 0.3434], ["N", 0.1667, 0.1667, 0.3434], ["N", 0.3333, 0.5, 0.3434], ["N", 0.5, 0.8333, 0.3434], ["N", 0.5, 0.3333, 0.3434], ["N", 0.6667, 0.6667, 0.3434], ["N", 0.8333, 1.0, 0.3434], ["N", 0.6667, 0.1667, 0.3434], ["N", 0.8333, 0.5, 0.3434], ["N", 0.0, 0.8333, 0.3434], ["N", 1.0, 0.3333, 0.3434], ["H", 0.3333, 1.0, 0.3228], ["H", 0.1667, 0.1667, 0.3228], ["H", 0.3333, 0.5, 0.3228], ["H", 0.5, 0.8333, 0.3228], ["H", 0.6667, 0.6667, 0.3228], ["H", 0.6667, 0.1667, 0.3228], ["H", 0.8333, 0.5, 0.3228], ["H", 0.0, 0.8333, 0.3228], ["H", 1.0, 0.3333, 0.3228], ["Ga", 0.9879, 0.4946, 0.9966], ["Ga", 0.1661, 0.8374, 0.9972], ["Ga", 0.0051, 0.0094, 0.007], ["Ga", 0.1532, 0.3243, 0.0004], ["Ga", 0.3218, 0.656, 0.9978], ["Ga", 0.3382, 0.1678, 0.9999], ["Ga", 0.4993, 0.5025, 0.9962], ["Ga", 0.6702, 0.8342, 0.9955], ["Ga", 0.5036, 0.996, 0.9979], ["Ga", 0.6693, 0.3356, 0.0065], ["Ga", 0.8301, 0.669, 0.0011], ["Ga", 0.8416, 0.1722, 0.0066], ["N", 0.1572, 0.6649, 0.0109], ["N", 0.3377, 0.9995, 0.0121], ["N", 0.174, 0.1696, 0.0149], ["N", 0.3275, 0.491, 0.0118], ["N", 0.4983, 0.8264, 0.0109], ["N", 0.5031, 0.3378, 0.0129], ["N", 0.662, 0.668, 0.0124], ["N", 0.8325, 0.0008, 0.0136], ["N", 0.6697, 0.1671, 0.0134], ["N", 0.8329, 0.5034, 0.0142], ["N", 0.0012, 0.8389, 0.0133], ["N", 0.0003, 0.3412, 0.0149], ["Ga", 0.1655, 0.6665, 0.0506], ["Ga", 0.3335, 0.9991, 0.0513], ["Ga", 0.1695, 0.1689, 0.0536], ["Ga", 0.3335, 0.4996, 0.0511], ["Ga", 0.4994, 0.8311, 0.0506], ["Ga", 0.4989, 0.3351, 0.0524], ["Ga", 0.6647, 0.6665, 0.0513], ["Ga", 0.8308, 0.9974, 0.0535], ["Ga", 0.6649, 0.1651, 0.0535], ["Ga", 0.8356, 0.502, 0.053], ["Ga", 0.0011, 0.8325, 0.0527], ["Ga", 0.0023, 0.3371, 0.0535], ["N", 0.0, 0.5, 0.0653], ["N", 0.1667, 0.8333, 0.0653], ["N", 0.0, 0.0, 0.0653], ["N", 0.1667, 0.3333, 0.0653], ["N", 0.3333, 0.6667, 0.0653], ["N", 0.3333, 0.1667, 0.0653], ["N", 0.5, 0.5, 0.0653], ["N", 0.6667, 0.8333, 0.0653], ["N", 0.5, 0.0, 0.0653], ["N", 0.6667, 0.3333, 0.0653], ["N", 0.8333, 0.6667, 0.0653], ["N", 0.8333, 0.1667, 0.0653], ["Ga", 0.0, 0.5, 0.1047], ["Ga", 0.1667, 0.8333, 0.1047], ["Ga", 0.0, 0.0, 0.1047], ["Ga", 0.1667, 0.3333, 0.1047], ["Ga", 0.3333, 0.6667, 0.1047], ["Ga", 0.3333, 0.1667, 0.1047], ["Ga", 0.5, 0.5, 0.1047], ["Ga", 0.6667, 0.8333, 0.1047], ["Ga", 0.5, 0.0, 0.1047], ["Ga", 0.6667, 0.3333, 0.1047], ["Ga", 0.8333, 0.6667, 0.1047], ["Ga", 0.8333, 0.1667, 0.1047], ["N", 0.1667, 0.6667, 0.1177], ["N", 0.3333, 1.0, 0.1177], ["N", 0.1667, 0.1667, 0.1177], ["N", 0.3333, 0.5, 0.1177], ["N", 0.5, 0.8333, 0.1177], ["N", 0.5, 0.3333, 0.1177], ["N", 0.6667, 0.6667, 0.1177], ["N", 0.8333, 1.0, 0.1177], ["N", 0.6667, 0.1667, 0.1177], ["N", 0.8333, 0.5, 0.1177], ["N", 0.0, 0.8333, 0.1177], ["N", 1.0, 0.3333, 0.1177], ["Ga", 0.1667, 0.6667, 0.1571], ["Ga", 0.3333, 1.0, 0.1571], ["Ga", 0.1667, 0.1667, 0.1571], ["Ga", 0.3333, 0.5, 0.1571], ["Ga", 0.5, 0.8333, 0.1571], ["Ga", 0.5, 0.3333, 0.1571], ["Ga", 0.6667, 0.6667, 0.1571], ["Ga", 0.8333, 1.0, 0.1571], ["Ga", 0.6667, 0.1667, 0.1571], ["Ga", 0.8333, 0.5, 0.1571], ["Ga", 0.0, 0.8333, 0.1571], ["Ga", 1.0, 0.3333, 0.1571], ["N", 0.0, 0.5, 0.17], ["N", 0.1667, 0.8333, 0.17], ["N", 0.0, 0.0, 0.17], ["N", 0.1667, 0.3333, 0.17], ["N", 0.3333, 0.6667, 0.17], ["N", 0.3333, 0.1667, 0.17], ["N", 0.5, 0.5, 0.17], ["N", 0.6667, 0.8333, 0.17], ["N", 0.5, 0.0, 0.17], ["N", 0.6667, 0.3333, 0.17], ["N", 0.8333, 0.6667, 0.17], ["N", 0.8333, 0.1667, 0.17], ["Ga", 0.0, 0.5, 0.2095], ["Ga", 0.1667, 0.8333, 0.2095], ["Ga", 0.0, 0.0, 0.2095], ["Ga", 0.1667, 0.3333, 0.2095], ["Ga", 0.3333, 0.6667, 0.2095], ["Ga", 0.3333, 0.1667, 0.2095], ["Ga", 0.5, 0.5, 0.2095], ["Ga", 0.6667, 0.8333, 0.2095], ["Ga", 0.5, 0.0, 0.2095], ["Ga", 0.6667, 0.3333, 0.2095], ["Ga", 0.8333, 0.6667, 0.2095], ["Ga", 0.8333, 0.1667, 0.2095], ["N", 0.1667, 0.6667, 0.2224], ["N", 0.3333, 1.0, 0.2224], ["N", 0.1667, 0.1667, 0.2224], ["N", 0.3333, 0.5, 0.2224], ["N", 0.5, 0.8333, 0.2224], ["N", 0.5, 0.3333, 0.2224], ["N", 0.6667, 0.6667, 0.2224], ["N", 0.8333, 1.0, 0.2224], ["N", 0.6667, 0.1667, 0.2224], ["N", 0.8333, 0.5, 0.2224], ["N", 0.0, 0.8333, 0.2224], ["N", 1.0, 0.3333, 0.2224], ["H", 0.3333, 1.0, 0.243], ["H", 0.1667, 0.1667, 0.243], ["H", 0.3333, 0.5, 0.243], ["H", 0.5, 0.8333, 0.243], ["H", 0.6667, 0.6667, 0.243], ["H", 0.6667, 0.1667, 0.243], ["H", 0.8333, 0.5, 0.243], ["H", 0.0, 0.8333, 0.243], ["H", 1.0, 0.3333, 0.243], ["O", 0.389, 0.4136, 0.6531], ["La", 0.6321, 0.2139, 0.8769], ["La", 0.9451, 0.7099, 0.7555], ["O", 0.5509, 0.0245, 0.963], ["La", 0.2479, 0.942, 0.7002], ["O", 0.3425, 0.1433, 0.6032], ["O", 0.3495, 0.7768, 0.6511], ["O", 0.3525, 0.8181, 0.918], ["O", 0.1072, 0.8094, 0.7894], ["La", 0.9588, 0.8805, 0.9417], ["O", 0.4422, 0.9245, 0.7144], ["O", 0.8455, 0.6746, 0.9657], ["O", 0.8211, 0.6773, 0.6031], ["O", 0.054, 0.3904, 0.8317], ["La", 0.1869, 0.0845, 0.8725], ["La", 0.3895, 0.0443, 0.9346], ["O", 0.3043, 0.0509, 0.6578], ["La", 0.6237, 0.5416, 0.6333], ["O", 0.8484, 0.1915, 0.8913], ["O", 0.611, 0.7354, 0.893], ["O", 0.8177, 0.1503, 0.6017], ["La", 0.9523, 0.3805, 0.7563], ["O", 0.8342, 0.8282, 0.7767], ["La", 0.6812, 0.4354, 0.8174], ["Sr", 0.3986, 0.3943, 0.704], ["O", 0.9486, 0.931, 0.8644], ["O", 0.9172, 0.4326, 0.9627], ["O", 0.1429, 0.8559, 0.8491], ["O", 0.7644, 0.9589, 0.7083], ["La", 0.3249, 0.6242, 0.745], ["O", 0.0555, 0.9222, 0.7267], ["La", 0.0858, 0.3858, 0.8764], ["O", 0.2033, 0.3573, 0.6058], ["O", 0.349, 0.1914, 0.9641], ["O", 0.3755, 0.6078, 0.6965], ["Sr", 0.1136, 0.6451, 0.9341], ["La", 0.5392, 0.8459, 0.6831], ["O", 0.5287, 0.7812, 0.7707], ["O", 0.6841, 0.4547, 0.8678], ["O", 0.9262, 0.7105, 0.9149], ["O", 0.4982, 0.5044, 0.9593], ["La", 0.7533, 0.972, 0.7552], ["La", 0.2585, 0.3151, 0.9406], ["O", 0.4943, 0.4926, 0.8201], ["La", 0.9174, 0.6854, 0.8695], ["O", 0.3447, 0.7331, 0.8294], ["La", 0.2008, 0.1724, 0.6341], ["La", 0.323, 0.8281, 0.8713], ["O", 0.0394, 0.763, 0.6735], ["O", 0.0705, 0.5976, 0.7315], ["O", 0.8213, 0.301, 0.7152], ["Sr", 0.5179, 0.9716, 0.8113], ["La", 0.8142, 0.3144, 0.6307], ["O", 0.993, 0.51, 0.6046], ["La", 0.6312, 0.7241, 0.8051], ["La", 0.2506, 0.3773, 0.8074], ["O", 0.15, 0.0919, 0.9183], ["La", 0.9196, 0.5265, 0.6934], ["O", 0.6245, 0.2505, 0.9241], ["La", 0.7906, 0.9492, 0.6266], ["La", 0.1733, 0.1622, 0.7485], ["O", 0.7177, 0.8635, 0.96], ["La", 0.7474, 0.9496, 0.8715], ["Sr", 0.847, 0.2015, 0.8114], ["O", 0.3824, 0.0733, 0.8865], ["O", 0.3306, 0.4194, 0.7548], ["Sr", 0.7105, 0.4949, 0.9354], ["O", 0.1707, 0.5218, 0.7811], ["O", 0.6795, 0.1204, 0.7722], ["O", 0.2392, 0.3085, 0.8579], ["O", 0.739, 0.9518, 0.8225], ["O", 0.7945, 0.5065, 0.6514], ["La", 0.2584, 0.533, 0.6532], ["O", 0.0611, 0.2292, 0.9691], ["O", 0.0832, 0.595, 0.8798], ["Sr", 0.7895, 0.1922, 0.941], ["O", 0.1446, 0.2626, 0.7076], ["O", 0.0089, 0.0009, 0.6044], ["O", 0.1754, 0.1483, 0.7987], ["O", 0.9708, 0.0457, 0.6597], ["Sr", 0.4782, 0.5027, 0.8707], ["La", 0.8752, 0.8303, 0.6913], ["O", 0.219, 0.8322, 0.6012], ["O", 0.2849, 0.6129, 0.9626], ["O", 0.803, 0.6241, 0.7158], ["O", 0.6909, 0.7474, 0.6579], ["O", 0.8189, 0.6776, 0.8258], ["O", 0.6518, 0.335, 0.6042], ["O", 0.6022, 0.7694, 0.6005], ["O", 0.3629, 0.1635, 0.7229], ["O", 0.5601, 0.9811, 0.8626], ["O", 0.1583, 0.8615, 0.961], ["La", 0.1181, 0.6331, 0.8146], ["O", 0.6565, 0.2275, 0.8289], ["La", 0.4823, 0.7113, 0.9327], ["La", 0.0119, 0.9202, 0.8135], ["La", 0.419, 0.9936, 0.6291], ["O", 0.6519, 0.0503, 0.6501], ["O", 0.9686, 0.1798, 0.7642], ["Sr", 0.5772, 0.1589, 0.7324], ["La", 0.9382, 0.1924, 0.6906], ["La", 0.0164, 0.7127, 0.628], ["O", 0.872, 0.4858, 0.7864], ["O", 0.3074, 0.484, 0.9082], ["O", 0.0147, 0.4055, 0.6632]]}, "definitions": "The barrier for holes is the channel's valence edge less the insulator's, and that for electrons is the insulator's conduction edge less the channel's. By our own rule, the glass's valence edge passes over one filled level for every 20 anions, which in oxides usually puts it 0.2 to 0.7 eV under the highest, and with nitrogen can put it further. Its conduction edge passes over up to as many empty levels that are spread over fewer than ten atoms.", "run_times": ["r²SCAN and HSE06 on the channel's crystal (4 atoms): 11 s on 16 vCPUs (Intel Xeon).", "melt, quench and vibrations of the glass with PET-MAD, 6 runs (96 atoms): 636 to 1,810 s each on 4 vCPUs (AMD EPYC, Intel Xeon).", "r²SCAN relaxation of the glass in the DFT code, 6 runs (96 atoms): 175 to 1,143 s each on 16 vCPUs (Intel Xeon).", "levels of the glass in the DFT code, once with HSE06 and twice with dielectric-dependent PBE0, 6 runs (96 atoms): 514 to 843 s each on 16 vCPUs (Intel Xeon).", "melt and quench of the insulator on the channel with PET-MAD, 10 runs (273 atoms): 1,053 to 2,240 s each on 16 vCPUs (AMD EPYC).", "r²SCAN relaxation of the stack in the DFT code, 10 runs (363 atoms): 537 to 1,832 s each on 16 vCPUs (AMD EPYC, Intel Xeon)."]}